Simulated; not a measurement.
{"formula": "C15H17N3O5", "space_group": "P2_1", "property": "relaxed structure and formation energy", "method": {"name": "r²SCAN+rVV10", "program": "dft", "known_error": "On molecular and organic crystals with hydrogen in our tests, none with a Hubbard U, it put 14 formation energies 0.1 eV per atom below their measured enthalpies, and made volumes 5% too small, on average. Its competing phases and elements may have used any of our builds. Put on one zero, their energies agreed within 0.13 meV per atom in nine of ten, but about one magnetic run in fifty ended in another state."}, "notes": ["The hull is built from a list of measured and predicted phases of these elements, in the same method. Most of those were relaxed by a learned potential and then loosely by DFT, which in a few left the potential's cell as it was.", "The formation energy leaves out zero-point energy, which matters with so much hydrogen.", "The cohesive energy is relative to free atoms, and not to free molecules.", "An organic compound can lie far above the hull and still keep, since its bonds change only over high barriers.", "The groups are judged by their atoms' distances, and leave out bonds to metals.", "A label such as C1 counts that element's sites, in the structure's order.", "The formation energy is relative to graphite, H₂ molecules, O₂ molecules and N₂ molecules.", "Our list of phases has no other structure of this formula, so none was compared.", "In a crystal of molecules, the gap in r²SCAN+rVV10 was typically 35 to 45% narrower than by G₀W₀ in our tests."], "caution": "Some of these results are doubtful; see the notes after them.", "values": {"formation_energy_eV_per_atom": -0.203, "energy_above_hull_meV_per_atom": 295, "cohesive_energy_eV_per_atom": 4.8, "band_gap_eV": 4.32, "gap_is_direct": true, "least_direct_gap_eV": 4.32, "density_g_per_cm3": 1.47, "volume_Å3_per_atom": 9.01, "magnetic_order": "none", "covalent_groups_of_non_metals_per_formula_unit": {"C15H17N3O5": 1}, "dimensions_of_bonding": 0, "is_polar": true, "nearest_neighbours_Å": {"C–H": 1.08, "N–N": 1.13, "C–O": 1.21, "C–C": 1.39}, "neighbours": {"C1, C2, C3, C4 and C5": "1 H at 1.08 Å and 2 C at 1.39 to 1.40 Å (C–C–C 120°)", "C6": "3 C (1 at 1.39, 1 at 1.40 and 1 at 1.50 Å)", "C7": "1 H at 1.09 Å, 1 N at 1.46 Å and 2 C at 1.53 and 1.54 Å", "C8": "2 H at 1.09 Å (109° apart) and 2 C at 1.50 and 1.52 Å (C–C–C 114°)", "C9, C12 and C15": "1 H at 1.09 to 1.10 Å, 1 O at 1.42 to 1.44 Å and 2 C at 1.51 to 1.54 Å", "C10": "3 H at 1.09 Å and 1 O at 1.44 Å", "C11": "2 O at 1.21 and 1.34 Å (123° apart) and 1 C at 1.50 Å", "C13": "1 H at 1.10 Å, 2 O at 1.41 and 1.42 Å and 1 C at 1.50 Å", "C14": "2 H at 1.09 and 1.10 Å (108° apart), 1 O at 1.43 Å and 1 C at 1.51 Å (O–C–C 112°)", "H1, H2, H3, H4, H5, H6, H7, H8, H9, H10, H11, H12, H13, H14, H15, H16 and H17": "1 C at 1.08 to 1.10 Å", "O1, O2, O4 and O5": "2 C at 1.34 to 1.44 Å (109 to 115° apart)", "O3": "1 C at 1.21 Å", "N1": "2 N at 1.13 and 1.23 Å (170° apart)", "N2": "1 N at 1.23 Å and 1 C at 1.46 Å (N–N–C 119°)", "N3": "1 N at 1.13 Å"}, "lowest_mixture_of_other_formulas": [{"formula": "C", "share_of_atoms": 0.362}, {"formula": "NH3·H2O", "space_group": "Pbca", "share_of_atoms": 0.35, "formation_energy_eV_per_atom": -0.675}, {"formula": "(NH4)2CO3·H2O", "space_group": "Pnma", "share_of_atoms": 0.212, "formation_energy_eV_per_atom": -0.855, "structure_is_from": "OQMD"}, {"formula": "H2O", "space_group": "R-3", "share_of_atoms": 0.075, "formation_energy_eV_per_atom": -1.067, "structure_is_from": "the Materials Project"}], "energy_above_that_mixture_meV_per_atom": 295}, "structure": {"cell": {"a": 8.506, "b": 8.989, "c": 9.906, "beta": 107.92}, "sites": [["C", "2a", -0.0076, 0.0513, 0.2347], ["C", "2a", 0.0301, 0.9441, 0.1478], ["C", "2a", 0.0849, 0.1812, 0.2676], ["C", "2a", 0.1587, 0.9685, 0.0919], ["C", "2a", 0.2139, 0.2059, 0.2115], ["C", "2a", 0.25, 0.0999, 0.1228], ["C", "2a", 0.2624, 0.1344, 0.6623], ["C", "2a", 0.2817, 0.9039, 0.5215], ["C", "2a", 0.3, 0.9669, 0.6678], ["C", "2a", 0.3401, 0.5, 0.5784], ["C", "2a", 0.3556, 0.7522, 0.5237], ["C", "2a", 0.3686, 0.1873, 0.8083], ["C", "2a", 0.3723, 0.1347, 0.0463], ["C", "2a", 0.3963, 0.558, 0.0114], ["C", "2a", 0.4781, 0.5907, 0.167], ["H", "2a", 0.0425, 0.3429, 0.8783], ["H", "2a", 0.1093, 0.5342, 0.7228], ["H", "2a", 0.0564, 0.2631, 0.3371], ["H", "2a", 0.1498, 0.897, 0.463], ["H", "2a", 0.186, 0.8877, 1.0208], ["H", "2a", 0.2207, 0.9065, 0.7186], ["H", "2a", 0.2856, 0.3077, 0.2352], ["H", "2a", 0.2465, 0.4299, 0.6001], ["H", "2a", 0.31, 0.4655, -0.0015], ["H", "2a", 0.3078, 0.1852, 0.5818], ["H", "2a", 0.3506, 0.4759, 0.4739], ["H", "2a", 0.3268, 0.6566, 0.9599], ["H", "2a", 0.3406, 0.978, 0.4646], ["H", "2a", 0.3895, 0.6458, 0.2107], ["H", "2a", 0.399, 0.3057, 0.814], ["H", "2a", 0.4408, 0.2379, 0.0857], ["H", "2a", 0.4593, 0.4839, 0.6589], ["O", "2a", 0.2762, 0.1524, 0.9021], ["O", "2a", 0.2837, 0.6505, 0.5839], ["O", "2a", 0.4651, 0.7225, 0.4736], ["O", "2a", 0.4677, 0.9548, 0.7553], ["O", "2a", 0.5138, 0.5177, 0.9414], ["N", "2a", -0.0022, 0.6167, 0.3105], ["N", "2a", 0.0877, 0.1746, 0.6242], ["N", "2a", 0.0947, 0.5739, 0.263]], "relaxed_in": "r²SCAN+rVV10", "before_relaxation": {"source": "a measured one from the Crystallography Open Database", "space_group": "P2_1", "cell": {"a": 8.213, "b": 9.226, "c": 10.994, "beta": 108.04}, "sites": [["C", "2a", 0.0275, 0, 0.2195], ["C", "2a", 0.0577, 0.9105, 0.1304], ["C", "2a", 0.1099, 0.1299, 0.2479], ["C", "2a", 0.17, 0.9513, 0.0664], ["C", "2a", 0.2253, 0.1728, 0.1851], ["C", "2a", 0.2555, 0.0838, 0.0949], ["C", "2a", 0.2704, 0.1359, 0.6775], ["C", "2a", 0.3021, 0.9161, 0.5473], ["C", "2a", 0.3113, 0.9733, 0.6792], ["C", "2a", 0.3447, 0.5228, 0.6121], ["C", "2a", 0.3642, 0.7632, 0.5459], ["C", "2a", 0.3743, 0.1833, 0.8106], ["C", "2a", 0.3768, 0.1271, 0.0236], ["C", "2a", 0.3786, 0.5613, 0.0281], ["C", "2a", 0.4647, 0.5929, 0.1661], ["H", "2a", 0.0024, 0.3149, 0.8886], ["H", "2a", 0.0558, 0.4702, 0.7353], ["H", "2a", 0.0872, 0.1946, 0.314], ["H", "2a", 0.1798, 0.9204, 0.4917], ["H", "2a", 0.1905, 0.8863, 0.9996], ["H", "2a", 0.2257, 0.9153, 0.7066], ["H", "2a", 0.2857, 0.2681, 0.2058], ["H", "2a", 0.2889, 0.466, 0.6656], ["H", "2a", 0.2943, 0.4811, 0.021], ["H", "2a", 0.3031, 0.1906, 0.61], ["H", "2a", 0.3052, 0.4856, 0.5222], ["H", "2a", 0.3168, 0.6504, 0.986], ["H", "2a", 0.3731, 0.9805, 0.5108], ["H", "2a", 0.3777, 0.6469, 0.1951], ["H", "2a", 0.4009, 0.289, 0.8238], ["H", "2a", 0.4369, 0.2198, 0.0576], ["H", "2a", 0.472, 0.5122, 0.6476], ["O", "2a", 0.2769, 0.1411, 0.8932], ["O", "2a", 0.2989, 0.6748, 0.6131], ["O", "2a", 0.4576, 0.7246, 0.489], ["O", "2a", 0.4801, 0.9597, 0.7645], ["O", "2a", 0.498, 0.519, 0.9635], ["N", "2a", 0.0011, 0.6035, 0.3126], ["N", "2a", 0.088, 0.1727, 0.6361], ["N", "2a", 0.0993, 0.5482, 0.2754]]}}, "measured": ["Measured at 293 K: a = 8.213 Å, b = 9.226 Å, c = 10.994 Å and β = 108.04° (Newton et al., Acta Crystallographica E, 2004; COD 2203634). The relaxed volume is 9.0% smaller. In the measured cell, the relaxed fractional coordinates put the farthest atom 0.80 Å from its measured place."], "notes_on_the_results": {"notes": ["DFT reaches this structure both by itself and after a learned potential has taken the relaxation's first steps. No distortion of lower symmetry was looked for, except any that an order of spins or orbitals brings, so the crystal may be unstable against one.", "The crystal's relaxation moved far from the starting structure.", "Its volume ends 9% smaller and its cell's c ends 10% shorter than in the measured structure from which it began. The calculation leaves out thermal and zero-point expansion.", "The strongest bonds, judged by their lengths, form separate C₁₅H₁₇O₅N₃ groups, and the shortest contact between those is H–H at 2.14 Å. Between atoms other than H it is O–N at 3.05 Å.", "No moments survive from a start with parallel spins.", "The band gap is direct, at Γ. The conduction bands are as low at the zone-boundary point k = (0.5, 0, 0), to within 0.01 eV. Here k is in the reciprocal axes of the conventional cell."]}, "run_times": {"relaxation_and_ground_state": ["The learned potential PET-MAD, first guess at the structure, which DFT may not use (80 atoms): 60 s on 4 vCPUs (AMD EPYC).", "r²SCAN+rVV10 single point, 2 runs (80 atoms, 18 k-points, spin-polarised): 48 to 52 s each on 16 vCPUs (Intel Xeon).", "r²SCAN+rVV10 relaxation, 5 runs (80 atoms): from 28 s (16 k-points, 2 steps) to 99 s (18 k-points, 16 steps) on 16 vCPUs (Intel Xeon), summing to 4.1 min.", "r²SCAN+rVV10 single point with band energies, 2 runs (80 atoms, 16 k-points): 43 s (bands at 12 k-points) and 54 s (bands at 59 k-points) on 16 vCPUs (Intel Xeon).", "Together these used 2.0 vCPU-hours."]}}